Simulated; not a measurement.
{"formula": "EuLu2F8", "space_group": "C2/m", "property": "Bader charges", "method": {"name": "r²SCAN, with Bader's analysis of the density", "program": "our DFT code", "known_error": "In our tests on over 100 crystals, our DFT code's and VASP's mean charges of an element differed by 0.01 e in the median, and by about 0.3 e at most, in perchlorates, where our DFT code's match a calculation with all the electrons."}, "notes": ["A Bader charge is not an oxidation state: in a salt it's usually smaller, and in an alloy it also counts how the atoms share the space.", "Our own script averages the atoms' charges, and gives any maximum of the density on a bond between two like atoms of a non-metal or metalloid to those atoms.", "The remaining notes are on the crystal's structure and ground state.", "r²SCAN can make the volume of a compound of divalent Eu 5% too small.", "r²SCAN puts europium's filled 4f states too high, so the real gap may be much wider than r²SCAN's.", "r²SCAN can choose the wrong magnetic order, or give one to a crystal that really has none."], "caution": "The crystal's structure or ground state is in some doubt; see the notes after the results.", "structure": {"cell": {"a": 6.8, "b": 10.117, "c": 4.153, "beta": 101.19}, "sites": [["Eu", "2a", 0, 0, 0], ["Lu", "4h", 0, 0.3225, 0.5], ["F", "4g", 0, 0.2518, 0], ["F", "4i", 0.3841, 0, 0.2111], ["F", "8j", 0.1888, 0.1365, 0.5708]], "relaxed_in": "r²SCAN", "starting_structure": "a calculated one from the Alexandria database"}, "values": {"mean_charges_e": {"Eu": 1.74, "Lu": 2.37, "F": -0.81}, "mean_basin_volumes_Å3": {"Eu": 17.9, "Lu": 11.1, "F": 12.5}}, "ground_state": {"method": "r²SCAN", "program": "our DFT code", "energy_above_hull_meV_per_atom": 6, "magnetic_order": "ferromagnetic", "kind_of_order_is_decided_in_this_method": false}, "notes_on_the_results": {"notes": ["The remaining notes are on the crystal's structure and ground state.", "The magnetic order is undecided, since the lowest states are too close to rank with confidence.", "The gap depends on the order: in r²SCAN and on the same k-points, another state, with opposed spins and no net moment, has a gap that is 0.08 eV wider."]}, "run_times": {"this_property": ["Our DFT code, r²SCAN single point with Bader charges (11 atoms, 288 k-points, spin-polarised): 51 s on 16 vCPUs (Intel Xeon)."]}}